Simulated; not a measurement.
{"formula": "GaSeS", "space_group": "P1", "property": "refractive index and optical absorption", "method": {"name": "r²SCAN+rVV10 by independent particles, moved to HSE06's gap, without excitons, local fields, phonons or spin–orbit coupling", "program": "dft", "known_error": "In our tests on 54 crystals with direct gaps over 1.2 eV, it missed the refractive index measured below the gap by 3% on average, while Abbe numbers were about a quarter too high, and absorption near the edge was often only half the measured."}, "notes": ["Local fields, which are strong in a molecule or a molecular ion, would lower the index most along its bonds, and can halve the birefringence.", "The onsets share the error of HSE06's gap. In our tests on 150 semiconductors to which it gave 1 to 4 eV, HSE06 missed the measured gap by 0.3 eV on average, and was up to about 1 eV too narrow in ionic ones.", "Coordinates of k are in the reciprocal axes of the conventional cell.", "The remaining notes are on the crystal's structure and ground state.", "The gap in r²SCAN+rVV10 is typically 20 to 30% too narrow, by our tests."], "caution": "Some of these results are doubtful; see the notes after them.", "values": {"refractive_index_at_long_wavelengths": 2.61, "electronic_permittivity": 6.8, "refractive_index_at_589_nm": 2.85, "refractive_index_at_589_nm_by_polarisation": {"at 43° from c": 2.57, "at 48° from b": 2.66, "at 47° from b": 3.27}, "birefringence_at_long_wavelengths": 0.538, "birefringence_at_589_nm": 0.704, "abbe_number": null, "onset_of_direct_absorption_at_1_per_μm_eV": 1.95, "onset_above_band_gap_eV": 0.11, "onset_of_direct_absorption_at_10_per_μm_eV": 3.2, "direct_absorption_at_589_nm_per_μm": 1.5, "efficiency_of_an_ideal_solar_cell_0.5_μm_thick_by_direct_absorption_percent": 21.2}, "structure": {"cell": {"a": 3.754, "b": 5.849, "c": 6.846, "alpha": 70.49, "beta": 85.71, "gamma": 80.56}, "sites": [["Ga", "1a", 0, 0, 0], ["Ga", "1a", 0.3156, 0.5752, 0.7415], ["Se", "1a", 0.8247, 0.6757, 0.4974], ["Se", "1a", 0.9075, 0.091, 0.3173], ["S", "1a", 0.1682, 0.5984, 0.0521], ["S", "1a", 0.4832, 0.1596, 0.789]], "relaxed_in": "r²SCAN+rVV10", "starting_structure": "a calculated one from the Alexandria database"}, "ground_state": {"method": "r²SCAN+rVV10", "program": "dft", "energy_above_hull_meV_per_atom": 92, "magnetic_order": "none"}, "notes_on_the_results": {"notes": ["Every transition is moved up by 0.62 eV, which makes the least direct gap 1.85 eV, as in HSE06. That is also its band gap, to within 0.02 eV.", "The transition across r²SCAN+rVV10's least direct gap, at a point near k = (0.01, 0.22, −0.1), is weak: its Kane energy 2|p|²/m is 0.37 eV, as a mean over polarisations. The first transition at that point whose mean Kane energy is 1 eV or more lies 1.35 eV higher.", "Some polarisation reaches 1 per μm at 1.86 eV, and at 2.85 eV all of them do, a spread of 0.99 eV. The first polarisation lies at 12° from a and the last at 24° from c, 84° apart.", "Up to 9 eV, the mean ε₂, smoothed by 0.1 eV, has peaks of 8.4 at 4.5 eV and 9.5 at 6.3 eV.", "Light of 589 nm lies above the direct gap, so the index there is the real part of a complex one, which we haven't tested and which can change fast with the wavelength. The mean index rises by 0.1206 from 656 to 486 nm, for an Abbe number of 15.4, which doesn't count, since the crystal absorbs at or near those wavelengths.", "Sunlight (AM1.5G) offers 18.6 mA/cm² above the band gap of 1.84 eV, of which a film 500 nm thick on a mirror, with no reflection at its front, absorbs 15.0. With only the radiative loss of a perfect absorber with that gap, a film's efficiency would be 21.2%."]}, "run_times": {"this_property": ["HSE06 single point with band energies (6 atoms, 120 k-points, bands at 6 k-points): 22 s on 16 vCPUs (AMD EPYC).", "r²SCAN+rVV10 single point with independent-particle optics (6 atoms, 140 k-points, 70-point k-mesh for the optics, 62 bands, k·p interpolation between the k-points): 36 s on 4 vCPUs (AMD EPYC).", "r²SCAN+rVV10 single point with independent-particle optics (6 atoms, 140 k-points, 1 k-point for the optics, 10 empty bands): 33 s on 4 vCPUs (AMD EPYC).", "Together these used 10 vCPU-minutes."]}}